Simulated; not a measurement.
{"formula": "Ti3O5", "space_group": "P1", "property": "band gap and magnetic moments under pressure", "method": {"name": "r²SCAN+U (U = 1.4 eV on Ti), from cells of slightly less and more volume with the shape and atoms relaxed, at 0 K", "program": "dft", "known_error": "In our tests of r²SCAN on nine mostly stiff crystals without moments, the gap's dE/d ln V was on average 1.0 eV from the measured one and its dE/dP 7 meV per GPa, though a soft crystal's error per GPa can be many times that, and those tests say nothing of a magnet's slopes."}, "notes": ["The remaining notes are on the crystal's structure and ground state.", "r²SCAN+U can choose the wrong magnetic order, or give one to a crystal that really has none.", "A U can give moments to a compound with one d electron that really has none, as it does the metal SrVO₃, and VO₂, whose ions really pair.", "With a U, an order of the d orbitals can distort a crystal far more than it really does."], "structure": {"cell": {"a": 3.82, "b": 5.309, "c": 9.997, "alpha": 90.74, "beta": 90.08, "gamma": 110.86}, "sites": [["Ti", "1a", 0, 0, 0], ["Ti", "1a", 0.0022, 0.006, 0.3739], ["Ti", "1a", 0.2737, 0.5471, 0.8732], ["Ti", "1a", 0.2776, 0.5465, 0.4974], ["Ti", "1a", 0.3276, 0.659, 0.1865], ["Ti", "1a", 0.9414, 0.8871, 0.6855], ["O", "1a", 0.0745, 0.1655, 0.5519], ["O", "1a", 0.0943, 0.1901, 0.8189], ["O", "1a", 0.1799, 0.3534, 0.3154], ["O", "1a", 0.1875, 0.3722, 0.0502], ["O", "1a", 0.3646, 0.733, 0.6936], ["O", "1a", 0.4377, 0.8744, 0.0079], ["O", "1a", 0.4532, 0.9068, 0.3669], ["O", "1a", 0.825, 0.6502, 0.5013], ["O", "1a", 0.8248, 0.6502, 0.865], ["O", "1a", 0.9045, 0.8129, 0.1926]], "relaxed_in": "r²SCAN+U (U = 1.4 eV on Ti)", "starting_structure": "a calculated one from the Materials Project"}, "values": {"gap_slope_with_pressure_meV_per_GPa": -14.9, "gap_slope_with_log_volume_eV": 2.67, "least_direct_gap_slope_with_log_volume_eV": 2.35, "log_moment_slope_with_log_volume": 0.32, "hydrostatic_bulk_modulus_GPa": 179}, "ground_state": {"method": "r²SCAN+U", "program": "dft", "energy_above_hull_meV_per_atom": 0, "band_gap_eV": 0.6, "magnetic_order": "antiferromagnetic"}, "notes_on_the_results": {"notes": ["With 2% less and more volume (steps of 0.02 in ln V), and the shape and atoms relaxed, in the same magnetic order, the pressure changes by +3.70 and −3.45 GPa, which is a bulk modulus of 179 GPa. Each 1% of volume changes a by 0.26%, b by 0.37% and c by 0.36%, and the angles too.", "The r²SCAN+U gap changes by −54 meV when squeezed and by +53 meV when stretched, so dE/d ln V is 2.67 eV and dE/dP is −14.9 meV per GPa.", "The least direct gap changes by −46 meV when squeezed and by +48 meV when stretched, so its dE/d ln V is 2.35 eV and its dE/dP is −13.2 meV per GPa.", "The integral of the spin density's size, which is 0.26 μB per atom, changes by −0.66% when squeezed and by +0.61% when stretched, so d ln m/d ln V is 0.32.", "The remaining notes are on the crystal's structure and ground state.", "The crystal's structure is within 0.1 Å of space group Cm.", "The crystal's relaxation began in space group C2/m with 16 atoms in the primitive cell, and didn't keep that symmetry."]}, "run_times": {"this_property": ["r²SCAN+U relaxation in a fixed cell, 11 runs (32 atoms, 105 k-points, spin-polarised): from 2.5 min (1 step) to 37 min (8 steps) on 16 vCPUs, summing to 4.1 h.", "r²SCAN+U single point with band energies, 3 runs (32 atoms, 105 k-points, bands at 62 k-points, spin-polarised): 3.3 to 6.9 min each on 16 vCPUs, summing to 16 min.", "Together these used 70 vCPU-hours."]}}